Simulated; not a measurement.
{"formula": "InAlAs2", "space_group": "R3m", "property": "point defect", "of": {"defect": "In on Al's site"}, "method": {"name": "r²SCAN+rVV10 supercell at one k-point, searched from several starting structures in PBEsol, corrected for its size, and set against HSE06's band edges", "program": "VASP 6.6.1, with our DFT code for the band edges and the permittivity, and pydefect 0.10.1 for the correction", "known_error": "This sort of defect wasn't checked systematically, but donors' levels deeper than 0.1 eV were 0.4 eV from measured ones on average, and anion vacancies' 0.6 eV; formation energies were 0.5 eV off for Schottky and Frenkel pairs, nearly all in halides, and a like calculation of neutral oxygen vacancies was 0.8 eV off."}, "notes": ["Charges from +2 to −2 were calculated, in a supercell of 48 atoms whose images lie 11.0 Å apart. There, at one mean-value k-point, away from Γ, VASP relaxed 15 defect structures with PBEsol, and then, with r²SCAN+rVV10, the best at each charge that the defect held. A relaxation stops, often at its first step in the second functional, once it is predicted to gain under 4 meV more in the first or 8 meV in the second, and that gain is counted. One that runs out of steps may have up to 50 meV left. The size correction (after Kumagai and Oba) uses a static permittivity of 12.2.", "An electron that might trap itself beside it wasn't sought. Only the nearest neighbours are listed, so longer bonds may be left out."], "caution": "Some of these results are doubtful; see the notes after them.", "structure": {"cell": {"a": 4.149, "c": 20.368}, "sites": [["In", "3a", 0, 0, 0], ["Al", "3a", 0, 0, 0.4989], ["As", "3a", 0, 0, 0.1293], ["As", "3a", 0, 0, 0.6186]], "relaxed_in": "r²SCAN+rVV10", "starting_structure": "a guess, made by putting other elements into another crystal's structure, and relaxing or resizing it with learned potentials"}, "values": {"host_band_gap_eV": 1.38, "stable_charges": [0], "transition_levels": [], "formation_energy_with_fermi_level_at_valence_band_top_eV": {"0": -0.12}, "formation_energy_with_fermi_level_in_mid_gap_eV": -0.12, "growth_for_these_energies": {"favours_the_defect": "most", "chemical_potentials_from_elements_at_0_K_eV": {"In": 0.0, "Al": -0.49}, "in_equilibrium_with": ["the phases into which the crystal would decompose, in its place", "solid InAs from the Materials Project"]}}, "ground_state": {"method": "r²SCAN+rVV10", "program": "our DFT code", "energy_above_hull_meV_per_atom": 25, "magnetic_order": "none"}, "notes_on_the_results": {"notes": ["Its formation energy is below zero at every Fermi level, so either the crystal takes up this defect in bulk, or a competing phase that would limit it isn't listed.", "Aligned by the mean electrostatic potential, HSE06's valence-band top lies 0.18 eV below r²SCAN+rVV10's, and its conduction-band bottom 0.11 eV above r²SCAN+rVV10's, whose gap is 1.09 eV with the supercell's settings. Unless it is said below, a deep level stays put while those edges move, so its depth changes by that edge's shift.", "The defect is neutral at every Fermi level, with no level in the gap.", "At a charge of 0, it has 4 As at 2.60 to 2.66 Å, where Al had 4 As at 2.44 to 2.51 Å.", "These energies put the crystal 24 meV per atom above its competing phases of other formulas, which is within the functional's error, so it is taken as level with them, which narrows the chemical potentials' range or fixes them.", "With the Fermi level at the valence-band top, the formation energy is 4.43 eV at a charge of −2. By these runs that charge is never stable, and in a larger cell the defect may not keep it.", "The remaining notes are on the crystal's structure and ground state.", "The crystal lies 25 meV per atom above another structure of this formula, one from Alexandria in space group I-42d.", "At its size, the gap in r²SCAN+rVV10 is typically 20 to 40% too narrow, by our tests, and can be under half the real one."]}, "run_times": {"this_property": ["Our DFT code, r²SCAN single point, 2 runs (4 atoms): 5 s (108 k-points) and 5 s (392 k-points) on 4 vCPUs (AMD EPYC).", "Our DFT code, r²SCAN single point with band energies, 3 runs (4 atoms): from 5 s (108 k-points, bands at 68 k-points) to 6 s (196 k-points, bands at 4 k-points) on 4 vCPUs (AMD EPYC), summing to 17 s.", "Our DFT code, HSE06 single point with band energies (4 atoms, 196 k-points, bands at 1 k-point): 26 s on 16 vCPUs (AMD EPYC).", "Our DFT code, r²SCAN DFPT Γ-point phonons, permittivity and Born charges with their ground state (4 atoms, 256 k-points, 1,372-point k-mesh for the density and further k-points of its own for the field's response): 38 s on 16 vCPUs (AMD EPYC).", "pydefect, finite-size charge corrections, 14 runs: 2 s each on 4 vCPUs (Intel Xeon), summing to 28 s.", "Its runs, timed or not, include those on the perfect crystal, and any on an element, but not those behind its hull of competing phases."]}}